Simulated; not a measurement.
{"formula": "Ag2MgSiSe3S", "space_group": "Cm", "property": "point defect", "of": {"defect": "N on S's site"}, "method": {"name": "DD-RSH-CAM supercell at one k-point, with the atoms held where r²SCAN left them after a search in PBEsol, and corrected for its size", "program": "VASP 6.6.1, with our DFT code for the band gap and the permittivities, and pydefect 0.10.1 for the correction", "known_error": "Four deep acceptors' levels were 0.4 to 1.2 eV deeper than measured."}, "notes": ["Charges from +1 to −1 were calculated, in a supercell of 48 atoms whose images lie 10.8 Å apart. There, at one mean-value k-point, away from Γ, VASP relaxed eight defect structures with PBEsol, and then, with r²SCAN, the best at each charge that the defect held. A relaxation stops, often at its first step in the second functional, once it is predicted to gain under 4 meV more in the first or 8 meV in the second, and that gain is counted. One that runs out of steps may have up to 50 meV left. The size correction (after Kumagai and Oba) uses a static permittivity of 8.3 to 8.6 by axis.", "VASP then ran DD-RSH-CAM on four of the defect's structures and on the perfect cell, with the atoms held. Those are the states that were stable in r²SCAN or might become so, and the hybrid hasn't tested any other charge. The valence-band top is the perfect cell's highest level, moved by r²SCAN's step from its k-point to the true top, and the gap of 2.4 eV is DD-RSH-CAM's by our DFT code. DD-RSH-CAM's share of exact exchange falls from 100% at short range to 17% at long range, which is the inverse of the crystal's electronic permittivity, and is half way between at 0.4 Å.", "Only the nearest neighbours are listed, so longer bonds may be left out.", "The remaining notes are on the crystal's structure and ground state.", "r²SCAN puts Cu's and Ag's filled d levels too high, so such a compound's gap is typically 0.6 to 1.1 eV too narrow, and can close."], "caution": "Some of these results are doubtful; see the notes after them.", "structure": {"cell": {"a": 7.998, "b": 8.095, "c": 7.183, "beta": 123.52}, "sites": [["Ag", "4b", 0, 0.2327, 0], ["Mg", "2a", 0.4898, 0, 0.482], ["Si", "2a", 1.0006, 0, 0.4858], ["Se", "2a", 0.6573, 0, 0.2548], ["Se", "4b", 0.1082, 0.2273, 0.7121], ["S", "2a", 0.1167, 0, 0.2787]], "relaxed_in": "r²SCAN", "starting_structure": "a calculated one from the Open Quantum Materials Database"}, "values": {"host_band_gap_eV": 2.43, "stable_charges": [0, -1], "further_charges_may_be_stable": true, "transition_levels": [{"charges": "0/-1", "above_valence_band_eV": 0.53, "below_conduction_band_eV": 1.9}]}, "ground_state": {"method": "r²SCAN", "program": "our DFT code", "energy_above_hull_meV_per_atom": 54, "magnetic_order": "none"}, "notes_on_the_results": {"notes": ["As the Fermi level rises through the gap, the defect's charge goes from 0 to −1. (0/−1) lies 0.53 eV above the valence-band top and 1.90 eV below the conduction-band bottom. No positive state was found to be stable in the gap (but no starting structure put a second hole into the first one's distortion).", "Counting from the valence-band top, the study from r²SCAN's energies, in HSE06's gap of 1.9 eV, has (0/−1) at 0.18 eV. That puts (0/−1) 1.72 eV below HSE06's conduction-band bottom. That study's energy at a charge of 0 isn't plain r²SCAN's, whose self-interaction tends to spread a carrier. The trapped hole's energy is taken from its orbital, as calculated in the same structure without that carrier.", "At a charge of −1, it has 1 Si at 1.67 Å, 1 Mg at 2.02 Å and 2 Ag at 2.24 Å, where S had 1 Si at 2.15 Å, 1 Mg at 2.49 Å and 2 Ag at 2.52 Å, and lies 0.3 Å off the site. At a charge of 0, with one unpaired electron and 67% of the atoms' spin on one N, it has 1 Si at 1.79 Å, 1 Mg at 2.14 Å and 2 Ag at 2.35 to 2.45 Å, where S had 1 Si at 2.15 Å, 1 Mg at 2.49 Å and 2 Ag at 2.52 Å, and lies 0.3 Å off the site.", "At a charge of 0, DD-RSH-CAM leaves a force of 1.2 eV/Å, net of any in the perfect cell, on an atom, so that state might gain up to some tenths of an eV by relaxing.", "At a charge of +1 at least one starting structure didn't settle, or rearranged the whole cell, and is left out."]}, "run_times": {"this_property": ["Our DFT code, r²SCAN DFPT permittivity and Born charges with their ground state (8 atoms, 128 k-points, further k-points of its own for the field's response): 68 s on 16 vCPUs (AMD EPYC).", "Our DFT code, RPA@r²SCAN dielectric matrix at one q-point with its ground state (8 atoms, 4 k-points, 809 empty bands, 150 eV screening cutoff): 29 s on 16 vCPUs (AMD EPYC).", "Our DFT code, DD-RSH-CAM single point (8 atoms, 75 k-points): 77 s on 16 vCPUs (AMD EPYC).", "Our DFT code, DD-RSH-CAM's screened stand-in single point with band energies (8 atoms, 75 k-points, bands at 1 k-point): 1.7 min on 16 vCPUs (AMD EPYC).", "Our DFT code, r²SCAN single point (8 atoms, 60 k-points): 12 s on 4 vCPUs (AMD EPYC).", "Our DFT code, HSE06 single point with band energies (8 atoms, 75 k-points, bands at 1 k-point): 1.7 min on 16 vCPUs (AMD EPYC).", "Our DFT code, r²SCAN single point with band energies (8 atoms, 100 k-points, bands at 4 k-points): 18 s on 4 vCPUs (AMD EPYC).", "Our DFT code, r²SCAN DFPT Γ-point phonons, permittivity and Born charges with their ground state (8 atoms, 128 k-points, further k-points of its own for the field's response): 88 s on 16 vCPUs (AMD EPYC).", "pydefect, finite-size charge corrections, 13 runs: 3 to 4 s each on 4 vCPUs (AMD EPYC), summing to 41 s.", "Its runs, timed or not, include those on the perfect crystal, and the semilocal search for the defect's structures."]}}